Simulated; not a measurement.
{"formula": "CaIrAuGa2", "space_group": "P4/nmm", "property": "Mössbauer parameters", "of": {"nucleus": "197Au"}, "method": {"name": "r²SCAN", "program": "dft", "known_error": "Those of linear gold(I) were 11 to 38% too small, and those of square-planar gold(III) up to 1.9 mm/s off, most of all where the measured one is near zero."}, "notes": ["Spin–orbit coupling is left out, which can move the gradients at and beside Ir and Au. In our tests it moved some heavy elements' by next to nothing, and Bi's in Bi₂Se₃ by over half.", "The line was fitted to shifts from −1.47 to +2.45 mm/s, so one outside that range may be further off."], "values": {"sites": {"Au": {"isomer_shift_mm_per_s": null, "quadrupole_splitting_mm_per_s": 1.36, "Vzz_1e21_V_per_m2": 12.8, "asymmetry": 0, "Vzz_axis": "along c"}}}, "structure": {"origin_choice": 2, "cell": {"a": 4.354, "c": 10.176}, "sites": [["Ca", "2c", 0.25, 0.25, 0.2584], ["Ir", "2c", 0.25, 0.25, 0.6233], ["Au", "2a", 0.75, 0.25, 0], ["Ga", "2b", 0.75, 0.25, 0.5], ["Ga", "2c", 0.25, 0.25, 0.8597]], "relaxed_in": "r²SCAN", "starting_structure": "a calculated one from the Open Quantum Materials Database"}, "ground_state": {"method": "r²SCAN", "program": "dft", "energy_above_hull_meV_per_atom": 44, "magnetic_order": "none"}, "notes_on_the_results": {"notes": ["The parameters are for atoms at rest. Velocities are for the γ ray of 77.3 keV. The splitting has the sign of eQVzz, for the ground level's tabulated quadrupole moment Q of +547 mb (Stone, IAEA, INDC(NDS)-0833, 2021).", "At Au the isomer shift comes out as +3.63 mm/s.", "By Löwdin's projections in the DFT code, Au's d orbitals hold 9.62 electrons, and dxy + dx²−y² − (dxz + dyz)/2 − dz² is 0.00, with z along the axis of Vzz. These counts move charge from anions to cations, so they compare only between sites with like neighbours, and to about 0.03 electron. A positive imbalance makes Vzz more positive, but uneven p orbitals, which aren't counted, often outweigh it.", "The isomer shift is against a source in Pt, from the density at the nucleus by a straight line that is fitted to the measured shifts of 12 sites. It misses those by nearly a fifth of their range, so the shift isn't given as a value."]}, "run_times": {"this_property": ["r²SCAN single point with electric field gradients (10 atoms, 2,028 k-points): 1.9 min on 4 vCPUs (Intel Xeon).", "r²SCAN single point with electric field gradients on a coarser k-mesh as a check (10 atoms, 968 k-points): 40 s on 4 vCPUs (Intel Xeon).", "r²SCAN single point (10 atoms, 486 k-points): 25 s on 4 vCPUs (AMD EPYC).", "Together these used 12 vCPU-minutes."]}}